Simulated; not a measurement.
{"formula": "TiC", "space_group": "Fm-3m", "property": "surface energy and work function", "of": {"face": "(1 1 0)", "termination": "TiC, with TiC at 1.53 Å beneath it as cut"}, "method": {"name": "r²SCAN on a slab", "program": "dft", "known_error": "In our r²SCAN tests, work functions were 0.2 eV too low on average and up to 0.7 (37 faces of 16 crystals), and five elements' mean surface energies within 21% of measurement; compounds' are untested."}, "notes": ["The surface stress is rough: in our test on one face of a metal, it went from 0.8 to 1.9 N/m with the mesh and the thickness.", "The cut breaks 45.3 Ti–Ti (3.06 Å) and 30.2 Ti–C (2.16 Å) bonds per nm², for the two new faces together.", "The slab is bare and stoichiometric. A learned potential (PET-OMat) chose its cut and starting positions, from which r²SCAN relaxed it. A reconstruction may have been missed, and no other thickness was tried."], "values": {"surface_energy_J_per_m2": 3.9, "work_function_eV": 3.94, "tensile_surface_stress_averaged_over_directions_N_per_m": 1.0, "outer_atoms_move_out_from_slab_middle_A": {"Ti": -0.15, "C": -0.02}}, "measured": ["Measured on TiC (Fm-3m): mean surface energy 1.19 J/m² (face).", "Measured: work function 3.7 eV ((110) face)."], "structure": {"cell": {"a": 4.328}, "sites": [["Ti", "4a", 0, 0, 0], ["C", "4b", 0.5, 0.5, 0.5]], "relaxed_in": "r²SCAN", "starting_structure": "a measured one from the Crystallography Open Database", "slab": {"atoms": 20, "thickness_A": 15.3, "surface_cell": {"a": 3.06, "b": 4.33, "gamma": 90.0}}}, "ground_state": {"method": "r²SCAN", "program": "dft", "energy_above_hull_meV_per_atom": 0, "magnetic_order": "none"}, "notes_on_the_results": {"notes": ["Another cut of this face gives 2.83 J/m²."]}, "run_times": {"this_property": ["The learned potential PET-OMat, first guess at the structure, which DFT may not use (2 atoms): 8 s on 4 vCPUs (AMD EPYC).", "The learned potential PET-OMat, screening and relaxations of candidate slabs, 3 runs (at most 112 atoms): from 22 s (1 face) to 38 s (7 faces) on 16 vCPUs (AMD EPYC), summing to 83 s.", "r²SCAN relaxation in a fixed cell, 5 runs (cell with vacuum): from 9 s (14 atoms, 144 k-points, 4 steps) to 85 s (40 atoms, 54 k-points, 5 steps) on 16 vCPUs, summing to 4.4 min.", "r²SCAN single point, 5 runs: from 15 s (2 atoms, 9,720 k-points) to 29 s (4 atoms, 5,148 k-points) on 4 vCPUs (AMD EPYC), summing to 1.8 min.", "r²SCAN single point, 4 runs (cell with vacuum): from 11 s (20 atoms, 234 k-points) to 50 s (40 atoms, 117 k-points) on 16 vCPUs, summing to 2.1 min.", "Together these used 2.2 vCPU-hours.", "These runs were for 5 cuts of its faces together."]}}